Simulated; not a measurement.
{"formula": "NaLi2NpBr6", "space_group": "R3", "property": "magnetic ground state among collinear orders", "method": {"name": "r²SCAN+U (U = 1 eV on Np)", "program": "dft", "known_error": "Our tests don't give its error for the magnetic order of a compound of Np or Pu, and it can choose the wrong order, or give one to a crystal that really has none."}, "notes": ["The moments are spins alone, and a site's is that within a sphere whose radius is about 0.4 of its atom's shortest bond.", "The values with spin–orbit coupling rest on a further run, with no atom moved and the spins started along c. All the others leave it out. A small change in an actinide's spin doesn't show that the coupling matters little.", "The moments on neptunium are the spins alone, without the orbital moment, which opposes the spin and is usually as large or larger. The real moments on neptunium, and their order, may be quite different, or they may vanish.", "With spin–orbit coupling a gap in r²SCAN+U is usually too narrow, so it needn't be nearer the real one than the gap without."], "caution": "Some of these results are doubtful; see the notes after them.", "values": {"magnetic_order": "ferromagnetic", "kind_of_order_is_decided_in_this_method": false, "net_moment_μB_per_formula_unit": 4.0, "magnetisation_T": 0.16, "site_moments_μB": {"Np": 3.77}, "with_spin_orbit": {"sizes_of_spin_moments_μB": {"Np": 3.65}, "net_spin_moment_μB_per_formula_unit": 3.88}, "without_it_on_the_same_k_points": {"sizes_of_spin_moments_μB": {"Np": 3.77}, "net_spin_moment_μB_per_formula_unit": 4.0}}, "structure": {"cell": {"a": 7.163, "c": 19.322}, "sites": [["Na", "3a", 0, 0, 0], ["Li", "3a", 0, 0, 0.199], ["Li", "3a", 0, 0, 0.7018], ["Np", "3a", 0, 0, 0.505], ["Br", "9b", 0.0341, 0.3419, 0.7712], ["Br", "9b", 0.0409, 0.7005, 0.2701]], "relaxed_in": "r²SCAN+U (U = 1 eV on Np)", "starting_structure": "a calculated one from the Alexandria database"}, "ground_state": {"method": "r²SCAN+U", "program": "dft", "energy_above_hull_meV_per_atom": 38}, "notes_on_the_results": {"notes": ["The magnetic order is undecided, since the lowest states are too close to rank with confidence. One of them has opposed spins and no net moment, and the values are for another. The spins lie 7.2 Å or more apart and hardly couple, so they would be paramagnetic at all but the lowest temperatures.", "This is the lowest state found from four collinear starts. With the full k-points, and relaxed only where that promised a gain, the best other state, in which the share of Np–Np pairs that are opposed is none at 7.16 Å and all at 7.65 Å, lies within 0.1 meV per Np of it.", "The electrons with a U may settle in several states, and this is the lowest that a search found in this cell."]}}